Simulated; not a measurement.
{"formula": "Ac5Nb2O12", "space_group": "C2/m", "property": "a calculation that gave no result", "of": {"calculation": "a fit to the energies of spin orders", "settings": {"transition": "Néel"}}, "method": {"name": "a fit to the energies of spin orders, for the crystal as relaxed in r²SCAN", "program": "The DFT code for the ground state"}, "notes": ["The remaining notes are on the crystal's structure and ground state.", "r²SCAN can choose the wrong magnetic order, or give one to a crystal that really has none."], "caution": "The crystal's structure or ground state is in some doubt; see the notes after the results.", "structure": {"cell": {"a": 13.327, "b": 6.254, "c": 8.128, "beta": 107.38}, "sites": [["Ac", "2a", 0, 0, 0], ["Ac", "4i", 0.3087, 0, 0.6666], ["Ac", "4i", 0.3116, 0, 0.1431], ["Nb", "4h", 0, 0.231, 0.5], ["O", "4i", 0.0017, 0, 0.6795], ["O", "4i", 0.4985, 0, 0.6629], ["O", "8j", 0.1535, 0.259, 0.5748], ["O", "8j", 0.1565, 0.2497, 0.0807]], "relaxed_in": "r²SCAN", "starting_structure": "a calculated one from the Alexandria database"}, "ground_state": {"method": "r²SCAN", "program": "dft", "energy_above_hull_meV_per_atom": 8, "magnetic_order": "antiferromagnetic"}, "notes_on_the_results": {"notes": ["The calculation in r²SCAN gave no ordering temperature. The couplings were to be fitted to the energies of collinear orders. 14 runs were made, in cells of up to 38 atoms, of which 5 are left out, for moments that changed their sizes or directions. The k-meshes have 30 to 72 points. That leaves too few to fix the couplings, so there are no values. Spins that turn over or change size with their order don't follow a Heisenberg model.", "The remaining notes are on the crystal's structure and ground state.", "Where a spin is spread over several atoms, as here, the gap in r²SCAN was typically about half of HSE06's in our tests."]}, "run_times": {"this_calculation": ["r²SCAN single point, 19 runs (spin-polarised): from 23 s (38 atoms, 30 k-points) to 2.3 min (38 atoms, 36 k-points) on 16 vCPUs, summing to 22 min."]}}